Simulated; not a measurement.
{"formula": "RbHfH2Cl8", "space_group": "P-1", "property": "magnetic ground state among collinear orders", "method": {"name": "r²SCAN+rVV10", "program": "dft", "known_error": "On insulators without a U in our tests, it told rightly whether a magnet has a net moment or is an antiferromagnet in 124 of 135, missed measured ordered moments by 0.4 μB on average, and gave an order to 9 of 22 that really have none. Its competing phases and elements may have used any of our builds. Put on one zero, their energies agreed within 0.13 meV per atom in nine of ten, but about one magnetic run in fifty ended in another state."}, "notes": ["The moments are spins alone, and a site's is that within a sphere whose radius is about 0.4 of its atom's shortest bond.", "A label such as Cl1 counts that element's sites, in the structure's order.", "The values with spin–orbit coupling rest on a further run, with no atom moved and the spins started along c. All the others leave it out.", "Where the moments lie on non-metals, the gap in r²SCAN+rVV10 can be far narrower than a hybrid functional's."], "caution": "Some of these results are doubtful; see the notes after them.", "values": {"magnetic_order": "ferromagnetic", "kind_of_order_is_decided_in_this_method": false, "net_moment_μB_per_formula_unit": 1.0, "magnetisation_T": 0.035, "site_moments_μB": {"Cl1": 0.05, "Cl3": 0.37}, "with_spin_orbit": {"sizes_of_spin_moments_μB": {"Cl": {"from": 0.0, "to": 0.37}}, "net_spin_moment_μB_per_formula_unit": 1.0}, "without_it_on_the_same_k_points": {"sizes_of_spin_moments_μB": {"Cl": {"from": 0.0, "to": 0.37}}, "net_spin_moment_μB_per_formula_unit": 1.0}}, "structure": {"cell": {"a": 6.201, "b": 7.184, "c": 8.762, "alpha": 67.75, "beta": 68.75, "gamma": 72.67}, "sites": [["Rb", "1a", 0, 0, 0], ["Hf", "1g", 0, 0.5, 0.5], ["H", "2i", 0.3175, 0.0702, 0.3306], ["Cl", "2i", 0.2441, 0.5472, 0.2077], ["Cl", "2i", 0.175, 0.1354, 0.5691], ["Cl", "2i", 0.2953, 0.5676, 0.5966], ["Cl", "2i", 0.3998, 0.0301, 0.1837]], "relaxed_in": "r²SCAN+rVV10", "starting_structure": "a calculated one from the Alexandria database"}, "ground_state": {"method": "r²SCAN+rVV10", "program": "dft", "energy_above_hull_meV_per_atom": 92}, "notes_on_the_results": {"notes": ["The lowest orders that were compared lie within 1 meV per magnetic atom of each other, so in this method the crystal would order only below about 10 K, if at all, unless other pairs of spins couple more strongly.", "The crystal's relaxation moved far from the starting structure.", "The magnetic order is undecided, since the lowest states are too close to rank with confidence. One of them has opposed spins and no net moment, and the values are for another.", "This is the lowest state found from 22 collinear starts. With the full k-points, and relaxed only where that promised a gain, the best other state, in which the share of Cl3–Cl3 pairs that are opposed is none at 5.01 Å, all at 6.15 Å and none at 6.52 Å, lies within 0.1 meV per magnetic atom of it. The atoms that count as magnetic here are 1/4 of the Cl."]}}